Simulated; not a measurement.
{"formula": "K3Lu(PO4)2", "space_group": "P2_1/m", "property": "dielectric response", "method": {"name": "r²SCAN perturbation theory, at 0 K", "program": "dft", "known_error": "In our tests against measurements, in r²SCAN, electronic permittivities of main-group and closed-shell compounds were typically 4% too high (65 crystals), and static ones under 20 were 4% off (85, mostly measured at room temperature)."}, "notes": ["The indices and the reflectance, at normal incidence, hold well below the gap and above the vibrations, and the polarisability is by Clausius and Mossotti's relation. A single permittivity is a mean over directions, and the single index and the reflectance follow from the mean electronic permittivity. The principal indices are listed lowest first, and the birefringence is their spread.", "Tensors have x along a and y in the plane of a and b, and a Born tensor is that of the atom at its site's listed position, with a row for each direction of the field. An element's sites are numbered in the structure's order.", "The listed frequencies are harmonic, at Γ and transverse, with each degenerate set given once. Stability away from Γ wasn't calculated.", "The remaining notes are on the crystal's structure and ground state.", "The gap in r²SCAN is typically 20 to 30% too narrow, by our tests."], "structure": {"cell": {"a": 7.679, "b": 5.605, "c": 9.391, "beta": 92.07}, "sites": [["K", "2e", 0.0012, 0.25, 0.2048], ["K", "2e", 0.2801, 0.25, 0.9223], ["K", "2e", 0.8128, 0.25, 0.5775], ["Lu", "2e", 0.5246, 0.25, 0.2657], ["P", "2e", 0.2825, 0.25, 0.571], ["P", "2e", 0.7275, 0.25, 0.9021], ["O", "2e", 0.1232, 0.25, 0.4705], ["O", "2e", 0.4482, 0.25, 0.4835], ["O", "2e", 0.6645, 0.25, 0.0571], ["O", "2e", 0.9257, 0.25, 0.8994], ["O", "4f", 0.2828, 0.0262, 0.6693], ["O", "4f", 0.3454, 0.5241, 0.1749]], "relaxed_in": "r²SCAN", "starting_structure": "a calculated one from the Materials Project"}, "values": {"static_permittivity": 8.04, "electronic_permittivity": 2.63, "ionic_permittivity": 5.41, "refractive_index": 1.62, "principal_refractive_indices": [1.595, 1.63, 1.636], "birefringence": 0.04, "reflectance_below_the_gap": 0.056, "electronic_polarisability_Å3_per_formula_unit": 16.9, "static_permittivity_tensor": [[7.91, 0, -0.17], [0, 8.86, 0], [-0.17, 0, 7.34]], "electronic_permittivity_tensor": [[2.54, 0, 0.01], [0, 2.66, 0], [0.01, 0, 2.67]], "born_charges_e": [{"site": "K1", "mean": 1.23, "tensor": [[1.31, 0, 0.09], [0, 1.13, 0], [0.02, 0, 1.24]]}, {"site": "K2", "mean": 1.19, "tensor": [[1.16, 0, 0], [0, 1.18, 0], [0.01, 0, 1.22]]}, {"site": "K3", "mean": 1.17, "tensor": [[1.24, 0, -0.04], [0, 1.17, 0], [-0.03, 0, 1.11]]}, {"site": "Lu", "mean": 3.9, "tensor": [[3.31, 0, -0.16], [0, 4.13, 0], [0.3, 0, 4.25]]}, {"site": "P1", "mean": 3.47, "tensor": [[3.14, 0, 0.26], [0, 3.67, 0], [-0.37, 0, 3.59]]}, {"site": "P2", "mean": 3.54, "tensor": [[3.32, 0, 0.01], [0, 3.67, 0], [-0.03, 0, 3.63]]}, {"site": "O1", "mean": -1.61, "tensor": [[-1.94, 0, -0.55], [0, -1.28, 0], [-0.38, 0, -1.61]]}, {"site": "O2", "mean": -1.8, "tensor": [[-1.89, 0, 0.77], [0, -1.16, 0], [0.92, 0, -2.34]]}, {"site": "O3", "mean": -1.89, "tensor": [[-1.48, 0, 0.61], [0, -1.3, 0], [0.74, 0, -2.9]]}, {"site": "O4", "mean": -1.64, "tensor": [[-2.36, 0, -0.04], [0, -1.27, 0], [0, 0, -1.29]]}, {"site": "O5", "mean": -1.88, "tensor": [[-1.37, 0.29, -0.15], [0.39, -2.47, 0.73], [-0.16, 0.73, -1.81]]}, {"site": "O6", "mean": -1.89, "tensor": [[-1.54, 0.59, -0.33], [0.75, -2.5, 0.7], [-0.42, 0.68, -1.65]]}], "infrared_active_frequencies_cm-1": [81, 86, 91, 100, 118, 122, 140, 143, 148, 157, 162, 172, 175, 179, 183, 193, 207, 208, 238, 244, 265, 390, 394, 403, 438, 534, 554, 563, 576, 582, 605, 949, 957, 967, 978, 1003, 1076, 1079, 1127], "permittivity_that_each_adds": [0.13, 0.34, 0.08, 0.33, 0.06, 0.0, 0.6, 0.11, 0.18, 0.0, 0.06, 0.13, 0.73, 0.1, 0.28, 0.28, 0.0, 0.78, 0.11, 0.25, 0.15, 0.01, 0.0, 0.03, 0.0, 0.03, 0.01, 0.05, 0.01, 0.0, 0.03, 0.05, 0.14, 0.01, 0.07, 0.14, 0.06, 0.05, 0.01], "other_optical_frequencies_cm-1": [60, 72, 74, 82, 88, 98, 105, 113, 131, 135, 147, 149, 153, 167, 172, 178, 187, 194, 194, 208, 214, 233, 253, 287, 401, 412, 436, 446, 542, 562, 565, 580, 580, 608, 955, 957, 977, 978, 991, 1028, 1101, 1132], "highest_polar_longitudinal_frequency_cm-1": 1159}, "ground_state": {"method": "r²SCAN", "program": "dft", "energy_above_hull_meV_per_atom": 0, "magnetic_order": "none"}, "notes_on_the_results": {"notes": ["Of the 5.41 that the ions add to the mean permittivity, 0.78 comes from the vibration at 208 cm⁻¹ (kinetic energy 45% O, 23% K, 17% Lu and 15% P), 0.73 from that at 175 cm⁻¹ (70% O and 23% Lu) and 0.60 from that at 140 cm⁻¹ (67% K, 14% O and 14% Lu). The lowest vibration that adds 0.1 or more is at 81 cm⁻¹ (56% K and 33% O), and adds 0.13. The polar vibrations' mean frequency, weighted by what each adds and taken over inverse squares, is 152 cm⁻¹.", "The lowest optical vibration's kinetic energy is 41% K, 33% O and 23% Lu, and the highest one's 57% O and 43% P.", "The structure's symmetry forbids piezoelectricity."]}, "run_times": {"this_property": ["r²SCAN DFPT Γ-point phonons, permittivity and Born charges with their ground state (28 atoms, 24 k-points, further k-points of its own for the field's response): 70 s on 16 vCPUs (AMD EPYC)."]}}